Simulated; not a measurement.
{"formula": "SrV(PO4)2", "space_group": "P-1", "property": "orbital make-up of the electronic states", "method": {"name": "r²SCAN+U (U = 1 eV on V), with Löwdin's projections of the states", "program": "our DFT code", "known_error": "In our tests on eleven compounds of Cr to Ni, VASP's U, which acts on other orbitals than our DFT code's, gave the d states 1 to 9 points more of the valence edge, in one made the lowest empty state another band's, and moved the d states' centre up by up to 0.4 eV and the anion's p down by up to 0.6 in the five where those were compared, while another choice of orbitals often changes a share by 10 to 60% of itself."}, "notes": ["Our DFT code projects the states on free atoms' orbitals, made orthogonal by Löwdin's method, and our own script averages over energy, so counts and shares are approximate.", "A shell's centre is the mean energy of the middle 80% of its filled states, over all its element's atoms, and its marks are the means around their 10% and 90% points. Its count includes its share of the bonds, so a formally empty shell has one too.", "What a shell has below the lowest energy that is counted, as in the 2s bands of N, O and F, is left out, so its count can be short.", "Energies are from the valence-band top, and states are counted down to −12 eV. A shell may have gaps between its marks, so its centre is a mean and needn't be a level. Weight in a distant band can pull a mark far out, and the centre too.", "The U lowers the filled states of the shell that it acts on and raises the empty ones, so these figures depend on its size.", "The shares of the highest filled and the lowest empty state are means over any states that are degenerate with them. Those within 0.3 eV can differ, since a flatter band nearby can outweigh that state.", "The rest of the states lies in shells that aren't named, such as most elements' outer s, or in no orbital, as between the atoms. Most metals' empty p shells aren't projected on, so their neighbours' counts and shares take in part of that weight.", "The empty d shell of Sr is projected on for the shares, and not for the counts.", "The d shell of Sr is wide enough to take in part of the neighbours' states, so its weight in the filled states can be too high.", "The remaining notes are on the crystal's structure and ground state.", "r²SCAN+U can choose the wrong magnetic order, or give one to a crystal that really has none.", "A U can give moments to a compound with one d electron that really has none, as it does the metal SrVO₃, and VO₂, whose ions really pair."], "caution": "The crystal's structure or ground state is in some doubt; see the notes after the results.", "structure": {"cell": {"a": 5.882, "b": 6.974, "c": 8.827, "alpha": 108.66, "beta": 102.37, "gamma": 100.44}, "sites": [["Sr", "2i", 0.2452, 0.2238, 0.4435], ["V", "2i", 0.1997, 0.811, 0.0435], ["P", "2i", 0.1022, 0.5848, 0.2787], ["P", "2i", 0.3471, 0.0226, 0.7993], ["O", "2i", 0.0572, 0.4039, 0.1043], ["O", "2i", 0.1147, 0.4444, 0.6612], ["O", "2i", 0.1387, 0.7926, 0.2355], ["O", "2i", 0.157, 0.9436, 0.8804], ["O", "2i", 0.2183, 0.0104, 0.63], ["O", "2i", 0.3347, 0.5867, 0.3919], ["O", "2i", 0.4473, 0.0881, 0.1967], ["O", "2i", 0.4905, 0.749, 0.074]], "relaxed_in": "r²SCAN+U (U = 1 eV on V)", "starting_structure": "a calculated one from the Materials Project"}, "values": {"filled_shells": {"V 3d": {"electrons_per_atom": 2.9, "centre_eV": -3.33, "lower_mark_eV": -7.0, "upper_mark_eV": -0.2}, "P 3p": {"electrons_per_atom": 1.0, "centre_eV": -5.49, "lower_mark_eV": -6.8, "upper_mark_eV": -2.6}, "O 2p": {"electrons_per_atom": 5.0, "centre_eV": -3.36, "lower_mark_eV": -6.7, "upper_mark_eV": -1.0}}, "shares_within_0.3_eV_of_the_valence_band_top_percent": {"V 3d": 65, "O 2p": 30, "the rest": 4}, "shares_within_0.3_eV_of_the_conduction_band_bottom_percent": {"V 3d": 73, "O 2p": 23, "P 3p": 1, "Sr 4d": 1, "the rest": 3}, "shares_of_the_highest_filled_state_percent": {"V 3d": 65, "O 2p": 31, "the rest": 4}, "shares_of_the_lowest_empty_state_percent": {"V 3d": 72, "O 2p": 23, "P 3p": 1, "the rest": 3}, "other_spins_edge_below_the_valence_band_top_eV": 0.43, "other_spins_edge_above_the_conduction_band_bottom_eV": 0.78, "top_and_bottom_have_opposite_spins": false}, "ground_state": {"method": "r²SCAN+U", "program": "our DFT code", "energy_above_hull_meV_per_atom": 116, "magnetic_order": "ferromagnetic", "kind_of_order_is_decided_in_this_method": false}, "notes_on_the_results": {"notes": ["The remaining notes are on the crystal's structure and ground state.", "The crystal lies 116 meV per atom above another structure of this formula, one from OQMD in space group C2/m.", "The magnetic order is undecided, since the lowest states are too close to rank with confidence.", "The gap depends on the order: in r²SCAN+U and on the same k-points, another state, with opposed spins and no net moment, has a gap that is 0.11 eV wider.", "The electrons with a U may settle in several states, and this is the lowest that a search found in this cell."]}, "run_times": {"this_property": ["Our DFT code, r²SCAN+U single point with density of states, 2 runs (24 atoms, 80 k-points, 630-point k-mesh for the density of states, spin-polarised): 2.9 to 3.2 min each on 16 vCPUs (AMD EPYC).", "Of these, the runs added for the analysis of the shells (methods run: r²SCAN+U) used 46 vCPU-minutes.", "Of these, the runs added for the analysis of the band edges (methods run: r²SCAN+U) used 51 vCPU-minutes.", "A calculation may also rest on runs that weren't added for it."]}}